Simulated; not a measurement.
{"formula": "ZnAl2O4", "space_group": "Fd-3m", "property": "point defect", "of": {"defect": "Si on Al's site"}, "method": {"name": "DD-RSH-CAM supercell at one k-point, with the atoms relaxed from where r²SCAN left them after a search in PBEsol, and corrected for its size, with r²SCAN's changes of energy in a larger supercell of 182 atoms", "program": "VASP 6.6.1, with our DFT code for the band gap and the permittivities, and pydefect 0.10.1 for the correction", "known_error": "Seventeen donors' levels were 0.19 eV from measured ones on average, but the six deeper than 0.1 eV were 0.4 off and the worst 1.7; those tests had no larger supercell and no relaxation in the hybrid."}, "notes": ["Charges from +1 to −1 were calculated, in a supercell of 84 atoms whose images lie 9.9 Å apart. There, at one mean-value k-point, away from Γ, VASP relaxed eleven defect structures with PBEsol, and then, with r²SCAN, the best at each charge that the defect held. A relaxation stops, often at its first step in the second functional, once it is predicted to gain under 4 meV more in the first or 8 meV in the second, and that gain is counted. One that runs out of steps may have up to 50 meV left. The size correction (after Kumagai and Oba) uses a static permittivity of 8.6.", "Only the nearest neighbours are listed, so longer bonds may be left out.", "The remaining notes are on the crystal's structure and ground state.", "The gap in r²SCAN is typically 20 to 30% too narrow, by our tests."], "caution": "Some of these results are doubtful; see the notes after them.", "structure": {"origin_choice": 2, "cell": {"a": 8.079}, "sites": [["Zn", "8a", 0.125, 0.125, 0.125], ["Al", "16d", 0.5, 0.5, 0.5], ["O", "32e", 0.2641, 0.2641, 0.2641]], "relaxed_in": "r²SCAN", "starting_structure": "a measured one from the Crystallography Open Database"}, "values": {"host_band_gap_eV": 7.91, "stable_charges": [1, 0], "transition_levels": [{"charges": "+1/0", "above_valence_band_eV": 7.84, "below_conduction_band_eV": 0.07, "kind": "shallow donor"}]}, "ground_state": {"method": "r²SCAN", "program": "our DFT code", "energy_above_hull_meV_per_atom": 0, "magnetic_order": "none"}, "notes_on_the_results": {"notes": ["VASP then relaxed the perfect cell and three of the defect's structures in DD-RSH-CAM, on the same lattice. The perfect cell's atoms moved by up to 0.01 Å, which gained 0.03 eV, and the defect's structures were given the same moves beforehand. The valence-band top is the perfect cell's highest level, moved by r²SCAN's step from its k-point to the true top. The gap of 7.91 eV is DD-RSH-CAM's by our DFT code on r²SCAN's structure, less the 0.02 eV by which relaxing narrowed it at the cell's k-point. DD-RSH-CAM's share of exact exchange falls from 100% at short range to 31% at long range, which is the inverse of the crystal's electronic permittivity, and is half way between at 0.3 Å.", "With r²SCAN, VASP also relaxed the states that are stable or nearly so in a larger supercell, of 182 atoms whose images lie 12.8 Å apart, and corrected them likewise. That changed their energies by −0.02 eV at +1. DD-RSH-CAM wasn't run in that cell, and its energies at those charges are given the same changes.", "As the Fermi level rises through the gap, the defect's charge goes from +1 to 0. (+1/0) is shallow: no deeper state of its electron was found, and a hydrogen-like model with a calculated band mass of 0.37 free-electron masses binds it by roughly 0.069 eV. No negative state was found to be stable in the gap (though the crossing (+1/−1) lies only 0.09 eV inside the conduction band).", "Counting from the valence-band top, the study from r²SCAN's energies, in HSE06's gap of 6.0 eV, has (+1/0) shallow, about 0.069 eV from the conduction-band bottom by a hydrogen-like model.", "At a charge of +1, it has 6 O at 1.80 Å, where Al had 6 O at 1.91 Å.", "At a charge of −1 it can rearrange, but the best such structure that was found misses being stable by 0.25 eV where it comes nearest: it has 3 O at 1.79 to 1.84 Å, where Al had 6 O at 1.91 Å (of which 3 O are now 2.41 to 2.54 Å away).", "In DD-RSH-CAM some of the charge is in a band at a charge of 0, so that state is left out.", "The defect's own relaxation in DD-RSH-CAM gained 0.01 eV at +1 and 0.11 eV at −1.", "At a charge of −1 the extra electrons spread widely from each of the search's usual starting structures that settled in PBEsol, whose conduction band lies too low. So three distorted starting structures were relaxed again at a k-point where that band lies 0.92 eV higher. The lowest structure that kept those electrons localised was relaxed in r²SCAN at the usual k-point, and kept them there too.", "These further numbers aren't settled. A state at a charge of 0 isn't counted, since some of the charge is in a band. If it is counted, then by DD-RSH-CAM's own states, at +1, 0 and −1, (+1/0) lies 0.11 eV below the conduction-band bottom. The energy of so spread an electron depends on the cell. At its one k-point, the perfect crystal's lowest empty level lies 0.80 eV above the conduction-band bottom, and the electron gains up to 0.59 eV by exchange with itself.", "A shallow level's depth isn't the hybrid's own, since the model takes its mass and permittivity from the study in r²SCAN. In our tests on nine oxides of Zn, Cd or main-group metals, DD-RSH-CAM's gap was always wider than the measured one, by 0.7 eV on average. So this gap may be too wide, and levels may lie nearer one edge or both than is given."]}, "run_times": {"this_property": ["Our DFT code, r²SCAN DFPT permittivity and Born charges with their ground state (14 atoms, 4×4×4 k-mesh, further k-points of its own for the field's response): 9 s on 4 vCPUs (Intel Xeon 6975P-C).", "Our DFT code, RPA@r²SCAN dielectric matrix at one q-point with its ground state (14 atoms, 4 k-points, 1,183 empty bands, 150 eV screening cutoff): 8 s on 16 vCPUs (AMD EPYC).", "Our DFT code, DD-RSH-CAM single point (14 atoms, 4×4×4 k-mesh): 9 s on 16 vCPUs (AMD EPYC).", "Our DFT code, r²SCAN single point (14 atoms, 4×4×4 k-mesh): 7 s on 4 vCPUs (Intel Xeon Platinum 8488C).", "Our DFT code, HSE06 single point (14 atoms, 4×4×4 k-mesh): 12 s on 16 vCPUs (AMD EPYC).", "Our DFT code, r²SCAN single point with band energies (14 atoms, 5×5×5 k-mesh, bands at 4 k-points): 7 s on 4 vCPUs (AMD EPYC).", "Our DFT code, r²SCAN DFPT Γ-point phonons, permittivity and Born charges with their ground state (14 atoms, 4×4×4 k-mesh, further k-points of its own for the field's response): 27 s on 4 vCPUs (Intel Xeon 6975P-C).", "pydefect, finite-size charge corrections, 15 runs: 2 to 3 s each on 4 vCPUs, summing to 35 s.", "Its runs, timed or not, include those on the perfect crystal, and the semilocal search for the defect's structures."]}}